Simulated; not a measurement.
{"formula": "Ni5Pt6", "space_group": "P2/m", "property": "band gap", "method": {"name": "HSE06, without phonons or spin–orbit coupling", "program": "dft", "known_error": "In our tests HSE06 closed several narrow gaps, of up to 0.3 eV, and an optical one of 0.75 eV. A zero can also be false where the real crystal has a lower symmetry."}, "notes": ["The remaining notes are on the crystal's structure and ground state.", "Another structure of this formula, one from Alexandria in space group P1, lies 34 meV per atom below the crystal.", "r²SCAN can give a metal moments that are too large, or that the real one lacks, and can choose the wrong order."], "structure": {"cell": {"a": 4.43, "b": 5.392, "c": 6.455, "beta": 94.75}, "sites": [["Ni", "1a", 0, 0, 0], ["Ni", "2m", 0.3344, 0, 0.666], ["Ni", "2n", 0.335, 0.5, 0.6675], ["Pt", "2j", 0.5, 0.253, 0], ["Pt", "4o", 0.1647, 0.2529, 0.3302]], "relaxed_in": "r²SCAN", "starting_structure": "a calculated one from the Alexandria database"}, "values": {"band_gap_eV": 0.0}, "ground_state": {"method": "r²SCAN", "program": "dft", "energy_above_hull_meV_per_atom": 82, "band_gap_eV": 0.0, "band_gap_with_spin_orbit_eV": 0.0, "magnetic_order": "ferromagnetic"}, "notes_on_the_results": {"notes": ["Neither spin has a gap at the Fermi level in HSE06."]}, "run_times": {"this_property": ["HSE06 single point with band energies (11 atoms, 96 k-points, bands at 9 k-points, spin-polarised): 97 s on 16 vCPUs (AMD EPYC).", "HSE06 single point (11 atoms, 96 k-points, spin-polarised): 86 s on 16 vCPUs (Intel Xeon).", "Together these used 49 vCPU-minutes."]}}